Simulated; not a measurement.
{"property": "capture of carriers at a defect's level", "host": "monoclinic HfO₂", "formula": "HfO2", "space_group": "P2_1/c", "defect": "Re on a site of Hf", "symbol": "Re_Hf", "level": "(-1/-2)", "series": ["Capture at the levels of Re_Hf in monoclinic HfO₂", "Capture at the (-1/-2) level of Re_Hf in monoclinic HfO₂, alone and with a neighbouring defect", "Capture at the (-1/-2) level of defects on a site of Hf in monoclinic HfO₂", "Capture at the (-1/-2) level of Re on a cation's site, in several hosts"], "method": "Every value is calculated by DFT, and not measured, in our plane-wave PAW DFT code. Each is under its method's name: the screened hybrid HSE06; DD-r²SCAN, which is r²SCAN with a share of 1/ε∞ = 0.22 of unscreened exact exchange; the middle-range hybrid HISS; or plain r²SCAN, whose gap is too narrow. The cell has 144 sites, on r²SCAN's lattice, with one mean-value k-point and smooth cutoffs centred on 510 eV (HSE06 and HISS) and 540 eV (DD-r²SCAN and r²SCAN). Each charge's start came from a search of many sites, shapes and spins in r²SCAN and HSE06. HSE06 relaxed those starts. To find two states that a downhill path joins, one charge's structure is then given the other charge and relaxed. Each method relaxed both states at those spins, and followed each along the line through the minima, with closed shells kept unpolarised. Lower electronic states were searched for at both minima's structures, and not at the other points. The points take a looser SCF tolerance than the default, which moved a test's energy by under 0.2 meV. Where the carrier leaves its orbital on the defect, the difference of the two curves is extended as a straight line. Levels have Kumagai and Oba's correction (Phys. Rev. B 89, 195205), and count from that method's own band edges. The ions beyond the cell are added, as a second vibration that a point charge displaces, to the relaxation energies, Huang–Rhys factors, light, barriers and cross-sections. Cross-sections follow Alkauskas, Yan and Van de Walle (Phys. Rev. B 90, 075202), on each method's anharmonic curves. All take HSE06's electron–phonon coupling with the bands within 26 meV of the edge, uncorrected for the cell's charge, and a point charge's Sommerfeld factor at HSE06's harmonic mean mass. That analysis is by our own code. There is no spin–orbit coupling, dispersion term, vibrational entropy or narrowing of the gap by vibrations.", "lab_check": {"result": "This kind missed most of the marks that were set before it was compared with measurements. Only its levels passed. The figures are HSE06's, mostly for Si, Ge and GaN, and no gate oxide or silicon nitride was checked.", "levels": "Passed in HSE06 and DD-r²SCAN, and missed in the other two. 55 of 57 were found, and missed by 0.13 eV on average (10% of the gap), and by up to 0.67. DD-r²SCAN's missed by 0.13, HISS's by 0.18 and r²SCAN's by 0.28. Differences within a host missed by 0.14 eV, which is 90% of their mean size, though those over 0.2 eV had the right sign in 93% of pairs. The only three in oxides (Ga₂O₃ and ZnO) were all about 0.4 eV too shallow (34 to 71% of their depth). HSE06's gaps of GaN and AlN are 8% too narrow, and the other hybrids' 5 to 16% too wide. Oxides' gaps may be further off.", "relaxation_energies": "Missed. 20 were too large by 0.17 eV on average (53% of the measured mean), as an offset and not a factor, and the other hybrids' were larger still. In GaN about 0.07 eV of that comes from how the measured ones are defined. Changes within a host were good to 28%, and those over 0.1 eV had the right sign in 96% of pairs. Ten phonon energies were 37% too low, largely as they leave out the ions beyond the cell.", "light": "Missed. All 16 energies were too low, by 0.45 eV on average (17%; DD-r²SCAN's missed by 12% and HISS's by 11%) and by up to 1.3 in ZnO, though changes over 0.2 eV within a host all had the right sign. Ten widths in GaN were within 11% on average, but their order was unreliable.", "cross_sections": "Missed badly. 30 of 44 got a value. The 16 that release under three times their relaxation energy were off by a median factor of 10, and by up to 10⁵. The other 14 were off by a median factor of about 6,000, and by up to 10¹⁰ or more, nearly all too low, as were all 7 at attractive centres.", "barriers": "Missed. The cross-sections' own had a value for only 11, which missed by 0.02 eV on average, or as much as their size. Of the 16 classical barriers on the curves, 8 were under 0.1 eV, and the rest were 0.12 to 2.3 eV. So a high barrier or a small cross-section here doesn't show that the real capture is slow."}, "known_error": "A random sample, of 69 levels of 25 defects, was repeated in HSE06 in a cell about twice as large, at one k-point. In gaps over 2 eV the levels moved by 0.3% of the gap on average, the relaxation energies by 1.5% of their mean and the barriers by 5% of theirs. In narrower gaps those were 1.3%, 7% and 27%, the last mostly in a few cases. Cross-sections typically moved under twofold, but at worst by over 10⁵ (in Ge). By the later, fuller set of those repeats, about one in nine distances between the minima, and one in seven Huang–Rhys factors, moved by 10% or more. Searching 26 crossings in all coordinates changed their barriers by about 20% of their mean, and lowered 5 by over 0.1 eV. In a small cell, VASP's HSE06 repeated 172 sums of the two relaxation energies to 0.3% of their mean in the wider gaps, and to 0.5% in the narrower. In one more it ended in another electronic state, and was 55% higher. A barrier that rests on an extended curve is rough. Searching 47 defects again, with three times the random moves, found a state that was over 0.1 eV lower at 5 of their 154 stable charges (3%), all in oxides.", "definitions": "Q is the mass-weighted distance along the straight line from the higher charge's minimum (x = 0) to the lower's (x = 1). A charge's relaxation energy is its energy at the other's structure above its own minimum. Its phonon energy is from the cell's curvature along Q about that minimum, and its Huang–Rhys factor counts the phonons in its relaxation. A barrier on the curves is the least classical energy at which the two states meet, with the carrier at its band's edge. Tunnelling or a crossing off the line can make a real activation energy far lower, and a repulsive centre's field adds to it. Marcus's is (released − λ)²/4λ, for the mean relaxation energy λ, where the two are within twofold. A capture is inverted if it releases more than the final charge's relaxation energy. Light's energies are vertical ones, between the level and that band's edge. They're given where they lie in the gap and both charges keep the carrier on the defect, and don't show that it glows. A width is at half height, for a Gaussian. It takes one vibration along the line for all those in the cell, and so is narrower than they would give wherever soft and stiff ones both take part. A cross-section is for direct capture by many phonons alone, into one final structure, and is the coefficient over √(3kT/m), with the density-of-states mass. It leaves out capture through excited or hydrogen-like states, other vibrations, Auger capture and light, so a real one can be far larger. The carrier is taken to be in its band, though many oxides trap holes by themselves. A host's atom between the sites, with an empty site beside it, has sometimes just swung aside by about 1 Å, with its bonds whole. A small v is a vacancy.", "notes_with_values_in_HSE06_unless_they_name_another_method": ["In this host HSE06 traps a hole with no defect, about 0.11 eV from its band's edge. So a defect binds one only by as much as its level is deeper than that.", "Some of these results are doubtful; see the notes after them."], "band_gap_eV": {"HSE06": 5.72, "DD-r²SCAN": 6.58, "HISS": 6.58, "r²SCAN": 4.59}, "level_above_valence_band_eV": {"HSE06": 5.21, "DD-r²SCAN": 5.6, "HISS": 6.01, "r²SCAN": 4.33}, "distance_between_the_minima_u½Å": {"HSE06": 13.26, "DD-r²SCAN": 13.2, "HISS": 13.07, "r²SCAN": 13.23}, "longest_move_of_an_atom_Å": {"HSE06": 0.9, "DD-r²SCAN": 0.9, "HISS": 0.89, "r²SCAN": 0.9}, "part_of_each_relaxation_energy_from_ions_beyond_the_cell_eV": 0.28, "states": [{"charge": -1, "net_spin_μB": 2, "structure_in_HSE06": "One Re lies on a 7-fold site of Hf, with 6 O at 2.01 to 2.22 Å.", "relaxation_energy_eV": {"HSE06": 2.38, "DD-r²SCAN": 2.3, "HISS": 2.55, "r²SCAN": 2.13}, "phonon_energy_meV": {"HSE06": 23, "DD-r²SCAN": 23, "HISS": 23, "r²SCAN": 22}, "Huang_Rhys_factor": {"HSE06": 96.0, "DD-r²SCAN": 92.0, "HISS": 100.0, "r²SCAN": 87.0}}, {"charge": -2, "net_spin_μB": 3, "structure_in_HSE06": "One Re lies 0.74 Å from a 7-fold site of Hf, with 4 O at 1.96 to 2.09 Å and 1 Hf at 2.82 Å.", "relaxation_is_a_rough_one_from_an_extended_curve_in": "HSE06, DD-r²SCAN, HISS and r²SCAN", "relaxation_energy_eV": {"HSE06": 3.03, "DD-r²SCAN": 3.46, "HISS": 3.31, "r²SCAN": 2.6}, "phonon_energy_meV": {"HSE06": 18, "DD-r²SCAN": 18, "HISS": 18, "r²SCAN": 18}, "Huang_Rhys_factor": {"HSE06": 160.0, "DD-r²SCAN": 180.0, "HISS": 170.0, "r²SCAN": 130.0}}], "electron_capture": {"reaction": "Re_Hf(-1) + e⁻ → Re_Hf(-2)", "centre": "repulsive", "energy_released_eV": {"HSE06": 0.51, "DD-r²SCAN": 0.98, "HISS": 0.56, "r²SCAN": 0.26}, "barrier_rests_on_an_extended_curve_in": "HSE06, DD-r²SCAN and HISS", "Marcus's_barrier_eV": {"HSE06": 0.44, "DD-r²SCAN": 0.31, "HISS": 0.48, "r²SCAN": 0.47}, "absorbed_light_that_frees_the_carrier_eV": {"HSE06": 2.89, "DD-r²SCAN": 3.28, "HISS": 3.11, "r²SCAN": 2.39}, "direct_multiphonon_cross_section_at_300_K_cm²": {"HSE06": "under 1e-24", "DD-r²SCAN": "under 1e-24", "HISS": "under 1e-24", "r²SCAN": "under 1e-24"}, "in_HSE06": {"coupling_eV_per_u½Å": 0.0044, "coupling_taken_at": "Re_Hf(-2)", "Sommerfeld_factor_at_300_K": 0.009}}, "hole_capture": {"reaction": "Re_Hf(-2) + h⁺ → Re_Hf(-1)", "centre": "attractive", "energy_released_eV": {"HSE06": 5.21, "DD-r²SCAN": 5.6, "HISS": 6.01, "r²SCAN": 4.33}, "barrier_rests_on_an_extended_curve_in": "r²SCAN", "barrier_on_the_curves_eV": {"HSE06": "not found, as too few points count", "DD-r²SCAN": "not found, as too few points count", "HISS": "not found, as too few points count"}, "Marcus's_barrier_eV": {"HSE06": 0.58, "DD-r²SCAN": 0.64, "HISS": 0.81, "r²SCAN": 0.41}, "emitted_light_eV": {"HSE06": 2.83, "DD-r²SCAN": 3.3, "HISS": 3.46, "r²SCAN": 2.19}, "its_width_at_0_K_eV": {"HSE06": 0.42, "DD-r²SCAN": 0.42, "HISS": 0.43, "r²SCAN": 0.42}, "doubts_on_the_cross_section": "An attractive centre often captures much faster through its hydrogen-like states.", "direct_multiphonon_cross_section_at_300_K_cm²": {"r²SCAN": "under 1e-24"}, "in_HSE06": {"coupling_eV_per_u½Å": 0.006, "coupling_taken_at": "Re_Hf(-2)", "Sommerfeld_factor_at_300_K": 30.0}}, "agreement_between_methods": {"the_level_lies": {"in the gap's upper half": "HSE06, DD-r²SCAN, HISS and r²SCAN"}, "the_electron's_capture_is": {"not inverted": "HSE06, DD-r²SCAN, HISS and r²SCAN"}, "the_hole's_capture_is": {"inverted": "HSE06, DD-r²SCAN, HISS and r²SCAN"}, "range_of_λ_among_the_hybrids_as_percent_of_its_mean": 8}, "atoms_in_HSE06": {"orbital_that_takes_the_carrier": "By Löwdin's projections at x = 0.5 and one k-point, which can make like atoms differ, it has 67% on Re1 (mostly d), 5% on O5 (mostly p) and 5% on O3 (mostly p), and 1% on the half of the atoms that is furthest from the defect.", "bonds_and_near_distances_that_change_most_Å_from_-1_to_-2": ["O1–Re1 2.011 → 2.909", "O4–Re1 2.139 → 2.981", "O6–Re1 2.221 → 2.996", "Hf1–Re1 3.562 → 2.817", "O7–Re1 2.685 → 2.090", "O5–Re1 2.204 → 2.010"], "columns": "atom | place at x = 0, in Å from the defect's middle | move to x = 1, in Å | moments at x = 0 and 1, in μB | Bader charges likewise", "nearest_atoms": ["Re1 | 0.00 0.00 0.00 | 0.19 -0.06 -0.88 | 1.62 2.46 | 1.88 1.43", "O1 | 0.71 -0.74 1.73 | -0.03 0.01 0.18 | 0.07 0.02 | -1.30 -1.31", "O2 | 1.74 1.04 0.10 | -0.01 -0.12 -0.10 | 0.04 0.07 | -1.29 -1.33", "O3 | 1.10 -1.52 -0.92 | 0.00 -0.28 0.16 | 0.04 0.11 | -1.31 -1.30", "O4 | -1.11 1.50 1.03 | -0.17 0.11 0.05 | 0.03 0.01 | -1.36 -1.36", "O5 | -0.69 1.33 -1.61 | -0.07 0.20 -0.03 | 0.04 0.10 | -1.38 -1.37", "O6 | -1.69 -1.19 0.82 | -0.13 -0.12 0.14 | 0.03 0.03 | -1.38 -1.38", "O7 | -1.32 -1.25 -1.98 | -0.03 0.10 0.20 | 0.04 0.04 | -1.37 -1.37", "Hf1 | 0.36 -2.19 -2.78 | 0.06 0.02 0.06 | 0.01 -0.02 | 2.76 2.65"]}, "curves_in_HSE06": {"columns": "x | Q in u½Å | the cell's energy in eV above its own minimum, of Re_Hf(-1) | of Re_Hf(-2). Brackets mark a point that the curve leaves out, as one charge's electrons are changing their state there or before it, and a dash one that wasn't obtained.", "points": ["-0.41 | -5.50 | 2.613 | (3.426)", "-0.32 | -4.18 | 1.421 | (2.235)", "-0.22 | -2.86 | 0.621 | (1.438)", "-0.13 | -1.70 | 0.205 | (1.025)", "0.00 | 0.00 | 0.000 | (0.825)", "0.12 | 1.66 | 0.147 | (0.975)", "0.25 | 3.31 | 0.482 | (1.306)", "0.38 | 4.97 | 0.866 | (1.592)", "0.50 | 6.63 | 1.161 | 1.241", "0.62 | 8.29 | 1.333 | 0.785", "0.75 | 9.94 | 1.494 | 0.381", "0.88 | 11.60 | 1.730 | 0.102", "1.00 | 13.26 | 2.094 | 0.000", "1.15 | 15.23 | (2.705) | 0.163", "1.28 | 17.01 | – | 0.616", "1.42 | 18.84 | – | 1.405", "1.57 | 20.77 | – | 2.580"]}, "host_crystal": {"primitive_cell_Å": ["5.1136 0.0000 -0.0068", "0.0000 5.1816 0.0000", "-0.8647 0.0000 5.2237"], "supercell_matrix": [[-1, 2, -1], [1, 2, 1], [2, -1, -1]], "nearest_image_Å": 12.4, "means_over_directions_in_r²SCAN": {"optical_permittivity": 4.55, "static_permittivity": 17.6, "mean_longitudinal_optical_phonon_meV": 83}, "masses_of_one_band_and_valley_in_HSE06": {"electron": {"density_of_states": 1.6, "harmonic_mean": 1.3}, "hole": {"density_of_states": 3.1, "harmonic_mean": 2.7}}}, "notes_on_the_results": {"notes_with_values_in_HSE06_unless_they_name_another_method": ["At the other charge's structure Re_Hf(-1) has a lower electronic state than the one whose values are given: by 0.55 eV in HSE06 (net spin 4 μB), 0.56 eV in DD-r²SCAN (net spin 4 μB), 0.63 eV in HISS (net spin 4 μB) and 0.38 eV in r²SCAN (net spin 4 μB).", "Re_Hf(-2) is never the lowest charge (a negative U), by at least 0.20 eV: -1 and -4 are equal at 5.01 eV from the valence band's edge.", "In the search for starts Re_Hf(-2) had another spin within 0.1 eV, so its spin is undecided.", "In HSE06 the carrier changes its orbital on the defect between the minima. The curves keep to one orbital, so barriers beyond that change are less sure.", "In HSE06, DD-r²SCAN, HISS and r²SCAN an atom moves by over 0.6 Å, so one straight vibration describes the change only roughly.", "In HISS the curves leave out one or more points at or between the minima, from where the energy or slope breaks from their trend, so barriers beyond that are less sure."]}, "run_times": ["HSE06 relaxation and search for lower electronic states in our DFT code, 3 runs (144 atoms): 42 to 92 s each on one H100.", "HSE06 in our DFT code: both charges' relaxations, the points of both curves, and the searches for lower electronic states (144 atoms): 541 s on one H100.", "HSE06 relaxation of the perfect supercell, and band edges in the primitive cell, in our DFT code (144 atoms): 19 s on one H200.", "HSE06 electron–phonon couplings with the band edges in our DFT code (144 atoms): 133 s on one H100.", "DD-r²SCAN in our DFT code: both charges' relaxations, the points of both curves, and the searches for lower electronic states (144 atoms): 684 s on one H100.", "DD-r²SCAN relaxation of the perfect supercell, and band edges in the primitive cell, in our DFT code (144 atoms): 17 s on one H200.", "HISS in our DFT code: both charges' relaxations, the points of both curves, and the searches for lower electronic states (144 atoms): 683 s on one H100.", "HISS relaxation of the perfect supercell, and band edges in the primitive cell, in our DFT code (144 atoms): 49 s on one H200.", "r²SCAN in our DFT code: both charges' relaxations, the points of both curves, and the searches for lower electronic states (144 atoms): 3,342 s on 32 vCPUs (Intel Xeon).", "r²SCAN relaxation of the perfect supercell, and band edges in the primitive cell, in our DFT code (144 atoms): 20 s on 32 vCPUs (AMD EPYC)."]}